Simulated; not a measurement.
{"formula": "Y6NiZn5", "space_group": "Cmmm", "property": "optical response and colour of a metal", "method": {"name": "r²SCAN", "program": "dft", "known_error": "In our tests on 21 metals, its reflectance near 633 nm missed the measured one by 4 percentage points in the median, but by 19 to 28 in copper, TiN and AuAl₂, and in an earlier test by 38 in VN."}, "notes": ["The spectrum is that of independent particles, without local fields or spin–orbit coupling. The free electrons' damping isn't calculated, but taken as 0.1 eV. The transitions between bands are smeared by 0.1 eV, and their lifetimes, which would smooth peaks and dips, are left out.", "A reflectance is a flat surface's at normal incidence, and the colour is that of its mirror reflection in daylight. They and ε are means over polarisations. The film is free-standing and has that mean ε, and the sunlight is AM1.5G. The sphere is far smaller than the wavelength, and a value for a range is a mean over photon energy. The dip is the lowest clear local minimum from 390 to 750 nm, and its place is only rough.", "The lowest plasmon is taken as the first energy at which ε₁ rises through zero with an ε₂ under 2, or under 5 if that zero is sharp. The strongest peak of energy loss can lie far higher. Over 8 eV ε₁ often grazes zero, so the plasmon can be many eV wide, and another zero could have counted. Its energy hasn't been tested against measurement."], "structure": {"cell": {"a": 4.996, "b": 14.963, "c": 7.063}, "sites": [["Y", "4k", 0, 0, 0.2416], ["Y", "8n", 0, 0.3376, 0.2456], ["Ni", "2b", 0.5, 0, 0], ["Zn", "2c", 0.5, 0, 0.5], ["Zn", "4i", 0, 0.1722, 0], ["Zn", "4j", 0, 0.169, 0.5]], "relaxed_in": "r²SCAN", "starting_structure": "a calculated one from the Alexandria database"}, "values": {"unscreened_plasma_energy_of_free_electrons_eV": 3.35, "least_unscreened_plasma_energy_over_polarisations_eV": 3.06, "polarisation_of_plasmon_and_onset": "along a", "lowest_plasmon_eV": 12.76, "interband_onset_eV": null, "reflectance_percent": {"450 nm": 46, "550 nm": 48, "633 nm": 46, "650 nm": 46}, "permittivity_at_633_nm": {"ε1": 2.6, "ε2": 15}, "dip_in_reflectance": {"wavelength_nm": 390, "reflectance_percent": 43}, "interband_ε2": {"0.5 eV": 50, "0.75 eV": 29, "1 eV": 20, "1.25 eV": 17, "1.5 eV": 14, "2 eV": 15, "3 eV": 12, "5 eV": 5.0}, "colour_CIELAB": {"L*": 74, "a*": -1, "b*": 1, "C*": 2}, "sunlight_absorbed_by_an_opaque_piece_percent": 47, "daylight_through_a_10_nm_film_percent": 29, "width_of_hyperbolic_range_eV": 0.0, "absorption_of_a_small_sphere_in_water_um2_per_um3": {"400 to 700 nm": 17, "700 to 1350 nm": 8.3}, "mean_interband_ε2_from_800_to_2500_nm": 24}, "ground_state": {"method": "r²SCAN", "program": "dft", "energy_above_hull_meV_per_atom": 12, "magnetic_order": "none"}, "notes_on_the_results": {"notes": ["The free electrons' plasma energy is 3.35 eV (3.8 along a, 3.1 along b and 3.2 along c). The plasmon is given for light polarised along a, where the crystal conducts best. That polarisation's ε₁ first rises through zero at 1.46 eV, but with an ε₂ of 14 that is too damped to count as a plasmon. The lowest zero that is sharp, or has little loss, is the plasmon at 12.76 eV.", "For light polarised along a, the ε₂ of the transitions between bands is already over 1 at 0.3 eV, the lowest energy that is looked at, so no onset is given. A clear window, in which it stays under 1 just above the plasmon, is looked for only where the plasmon lies under 5 eV.", "The absorption of a small sphere of it in water has no strong, clear peak between 0.5 and 5 eV, but rises to 106 μm² per μm³ by 5 eV. The sphere's plasmon needs ε₁ near −3.5 and a small ε₂.", "From 1.46 eV to 1.59 eV, ε₁ is negative for one polarisation and positive for another, and that is the widest of several such stretches. But to count as hyperbolic it has to be larger in size than ε₂ in both, and no such range is 0.05 eV wide. Within that stretch it comes nearest at 1.51 eV, where ε is 0.85 + 14i along a, −0.38 + 15i along b and −1.0 + 15i along c."]}, "run_times": {"this_property": ["r²SCAN single point with independent-particle optics (12 atoms, 216 k-points, 108-point k-mesh for the optics, 183 bands, k·p interpolation between the k-points): 2.5 min on 4 vCPUs (AMD EPYC)."]}}